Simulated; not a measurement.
{"formula": "Ba3Cu2Zn", "space_group": "P4/mmm", "property": "optical response and colour of a metal", "method": {"name": "r²SCAN", "program": "dft", "known_error": "In our tests on 21 metals, its reflectance near 633 nm missed the measured one by 4 percentage points in the median, but by 19 to 28 in copper, TiN and AuAl₂, and in an earlier test by 38 in VN."}, "notes": ["The spectrum is that of independent particles, without local fields or spin–orbit coupling. The free electrons' damping isn't calculated, but taken as 0.1 eV. The transitions between bands are smeared by 0.1 eV, and their lifetimes, which would smooth peaks and dips, are left out.", "A reflectance is a flat surface's at normal incidence, and the colour is that of its mirror reflection in daylight. They and ε are means over polarisations. The film is free-standing and has that mean ε, and the sunlight is AM1.5G. The sphere is far smaller than the wavelength, and a value for a range is a mean over photon energy. The dip is the lowest clear local minimum from 390 to 750 nm, and its place is only rough.", "r²SCAN puts the filled d bands of Cu too high, so any transitions from them begin too low, in a true metal by some tenths of an eV.", "The lowest plasmon is taken as the first energy at which ε₁ rises through zero with an ε₂ under 2, or under 5 if that zero is sharp. The strongest peak of energy loss can lie far higher. Over 8 eV ε₁ often grazes zero, so the plasmon can be many eV wide, and another zero could have counted. Its energy hasn't been tested against measurement."], "values": {"unscreened_plasma_energy_of_free_electrons_eV": 3.97, "polarisation_of_plasmon_and_onset": "none, as they are those of the mean ε", "lowest_plasmon_eV": 8.28, "interband_onset_eV": null, "reflectance_percent": {"450 nm": 54, "550 nm": 37, "633 nm": 33, "650 nm": 37}, "permittivity_at_633_nm": {"ε1": 0.16, "ε2": 6.0}, "dip_in_reflectance": {"wavelength_nm": 600, "reflectance_percent": 29}, "interband_ε2": {"0.5 eV": 38, "0.75 eV": 11, "1 eV": 7.9, "1.25 eV": 11, "1.5 eV": 10, "2 eV": 5.8, "3 eV": 6.9, "5 eV": 4.3}, "colour_CIELAB": {"L*": 68, "a*": -3, "b*": -17, "C*": 18}, "sunlight_absorbed_by_an_opaque_piece_percent": 44, "daylight_through_a_10_nm_film_percent": 42, "width_of_hyperbolic_range_eV": 0.0, "absorption_of_a_small_sphere_in_water_um2_per_um3": {"400 to 700 nm": 26, "700 to 1350 nm": 13}, "mean_interband_ε2_from_800_to_2500_nm": 12}, "structure": {"cell": {"a": 3.964, "c": 12.005}, "sites": [["Ba", "1a", 0, 0, 0], ["Ba", "2g", 0, 0, 0.3255], ["Cu", "2h", 0.5, 0.5, 0.164], ["Zn", "1d", 0.5, 0.5, 0.5]], "relaxed_in": "r²SCAN", "starting_structure": "a guess, made by putting other elements into a structure that a learned potential had relaxed, and scaling its cell"}, "ground_state": {"method": "r²SCAN", "program": "dft", "energy_above_hull_meV_per_atom": 127, "magnetic_order": "none"}, "notes_on_the_results": {"notes": ["The mean ε₁ first rises through zero at 1.95 eV, but with an ε₂ of 6.0 that is too damped to count as a plasmon. The lowest zero that is sharp, or has little loss, is the plasmon at 8.28 eV.", "Up to 8 eV, the mean ε₂ of the transitions between bands has local peaks of 11 at 1.3 eV, 15 at 2.5 eV and 6.0 at 4.1 eV. It is already over 1 at 0.3 eV, the lowest energy that is looked at, so no onset is given. A clear window, in which it stays under 1 just above the plasmon, is looked for only where the plasmon lies under 5 eV.", "At 633 nm, by axis, ε is 0.62 + 5.8i across c and −0.76 + 6.3i along c. Depending on the polarisation, it reflects 31% across c and 37% along c, a contrast of 6 points.", "Between 0.5 and 5 eV, a small sphere of it in water absorbs with its most prominent peak at 1.84 eV, where its cross-section for each volume is 29 μm² per μm³ and ε is −1.7 + 6.1i for the polarisation that absorbs most. By 5 eV that cross-section has risen further, to 100. The sphere's plasmon needs ε₁ near −3.5 and a small ε₂.", "From 1.93 eV to 2.00 eV, ε₁ is negative for one polarisation and positive for another. But to count as hyperbolic it has to be larger in size than ε₂ in both, and no such range is 0.05 eV wide. Within that stretch it comes nearest at 1.96 eV, where ε is 0.65 + 5.8i across c and −0.74 + 6.3i along c."]}, "run_times": {"this_property": ["r²SCAN single point with independent-particle optics (6 atoms, 324 k-points, 162-point k-mesh for the optics, 110 bands, k·p interpolation between the k-points): 66 s on 4 vCPUs (AMD EPYC)."]}}